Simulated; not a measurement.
{"formula": "Li2MgTi9O20", "space_group": "Pm", "property": "electric field gradients and quadrupole couplings", "method": {"name": "r²SCAN", "program": "dft", "known_error": "In our tests on 74 crystals, 83 quadrupole couplings of various elements lay typically 10% from the measured ones, and within 25% four times in five, though small ones can be far off."}, "notes": ["The gradients are for atoms at rest. Vzz is the tensor's principal value of largest size. A coupling is the size of eQVzz/h, for the isotope's tabulated quadrupole moment Q (Stone, IAEA, INDC(NDS)-0833, 2021). A site's number counts its element's sites in the structure's order.", "The remaining notes are on the crystal's structure and ground state.", "In a wide-gap oxide of Ti, V, Nb, Ta, Mo or W, the gap in r²SCAN is typically 0 to 15% below the measured edge of absorption, by our tests."], "caution": "Some of these results are doubtful; see the notes after them.", "structure": {"cell": {"a": 5.186, "b": 9.951, "c": 7.407, "beta": 109.87}, "sites": [["Li", "1a", 0, 0, 0], ["Li", "1b", 0.0578, 0.5, 0.3093], ["Mg", "1a", 0.4765, 0, 0.4971], ["Ti", "1b", 0.5732, 0.5, 0.8024], ["Ti", "2c", 0.0816, 0.3109, 0.975], ["Ti", "2c", 0.4847, 0.1789, 0.8335], ["Ti", "2c", 0.5793, 0.3153, 0.4627], ["Ti", "2c", 0.9762, 0.1822, 0.3333], ["O", "1a", 0.093, 0, 0.295], ["O", "1a", 0.5982, 0, 0.7944], ["O", "1b", 0.458, 0.5, 0.5311], ["O", "1b", 0.9257, 0.5, 0.9943], ["O", "2c", 0.2098, 0.1417, 0.923], ["O", "2c", 0.2554, 0.3154, 0.2411], ["O", "2c", 0.3069, 0.1883, 0.5577], ["O", "2c", 0.3509, 0.3716, 0.8744], ["O", "2c", 0.7056, 0.1361, 0.425], ["O", "2c", 0.7427, 0.3165, 0.7464], ["O", "2c", 0.8059, 0.1987, 0.0588], ["O", "2c", 0.8486, 0.3627, 0.3818]], "relaxed_in": "r²SCAN", "starting_structure": "a calculated one from the Materials Project"}, "values": {"sites": {"Li1": {"Vzz_1e21_V_per_m2": -0.06, "asymmetry": 0.57, "isotope": "7Li", "quadrupole_coupling_size_MHz": 0.058, "highest_NQR_line_MHz": 0.031}, "Li2": {"Vzz_1e21_V_per_m2": 0.083, "asymmetry": 0.18, "isotope": "7Li", "quadrupole_coupling_size_MHz": 0.081, "highest_NQR_line_MHz": 0.041}, "Mg": {"Vzz_1e21_V_per_m2": 0.44, "asymmetry": 0.56, "isotope": "25Mg", "quadrupole_coupling_size_MHz": 2.13, "highest_NQR_line_MHz": 0.607}, "Ti1": {"Vzz_1e21_V_per_m2": -1.95, "asymmetry": 0.49, "Vzz_axis": "at 18° to its shortest bond (to O)", "isotope": "49Ti", "quadrupole_coupling_size_MHz": 11.6, "highest_NQR_line_MHz": 2.43}, "Ti2": {"Vzz_1e21_V_per_m2": -1.71, "asymmetry": 0.69, "Vzz_axis": "towards a neighbouring O", "isotope": "49Ti", "quadrupole_coupling_size_MHz": 10.2, "highest_NQR_line_MHz": 2.07}, "Ti3": {"Vzz_1e21_V_per_m2": 2.08, "asymmetry": 0.76, "Vzz_axis": "at 78° to its shortest bond (to O)", "isotope": "49Ti", "quadrupole_coupling_size_MHz": 12.4, "highest_NQR_line_MHz": 2.5}, "Ti4": {"Vzz_1e21_V_per_m2": 2.89, "asymmetry": 0.94, "Vzz_axis": "at 78° to its shortest bond (to O)", "isotope": "49Ti", "quadrupole_coupling_size_MHz": 17.3, "highest_NQR_line_MHz": 3.35}, "Ti5": {"Vzz_1e21_V_per_m2": 2.08, "asymmetry": 0.15, "Vzz_axis": "at 25° to its shortest bond (to O)", "isotope": "49Ti", "quadrupole_coupling_size_MHz": 12.4, "highest_NQR_line_MHz": 2.65}, "O1": {"Vzz_1e21_V_per_m2": -2.38, "asymmetry": 0.52, "isotope": "17O", "quadrupole_coupling_size_MHz": 1.48, "highest_NQR_line_MHz": 0.422}, "O2": {"Vzz_1e21_V_per_m2": -2.13, "asymmetry": 0.83, "isotope": "17O", "quadrupole_coupling_size_MHz": 1.32, "highest_NQR_line_MHz": 0.358}, "O3": {"Vzz_1e21_V_per_m2": -1.76, "asymmetry": 0.22, "isotope": "17O", "quadrupole_coupling_size_MHz": 1.09, "highest_NQR_line_MHz": 0.324}, "O4": {"Vzz_1e21_V_per_m2": -1.52, "asymmetry": 0.22, "isotope": "17O", "quadrupole_coupling_size_MHz": 0.94, "highest_NQR_line_MHz": 0.279}, "O5": {"Vzz_1e21_V_per_m2": 0.44, "asymmetry": 0.55, "isotope": "17O", "quadrupole_coupling_size_MHz": 0.273, "highest_NQR_line_MHz": 0.078}, "O6": {"Vzz_1e21_V_per_m2": -2.42, "asymmetry": 0.78, "isotope": "17O", "quadrupole_coupling_size_MHz": 1.5, "highest_NQR_line_MHz": 0.411}, "O7": {"Vzz_1e21_V_per_m2": 2.93, "asymmetry": 0.44, "isotope": "17O", "quadrupole_coupling_size_MHz": 1.81, "highest_NQR_line_MHz": 0.526}, "O8": {"Vzz_1e21_V_per_m2": 2.19, "asymmetry": 0.39, "isotope": "17O", "quadrupole_coupling_size_MHz": 1.35, "highest_NQR_line_MHz": 0.395}, "O9": {"Vzz_1e21_V_per_m2": 0.29, "asymmetry": 0.81, "isotope": "17O", "quadrupole_coupling_size_MHz": 0.178, "highest_NQR_line_MHz": 0.049}, "O10": {"Vzz_1e21_V_per_m2": 1.32, "asymmetry": 0.64, "isotope": "17O", "quadrupole_coupling_size_MHz": 0.818, "highest_NQR_line_MHz": 0.23}, "O11": {"Vzz_1e21_V_per_m2": 2.34, "asymmetry": 0.93, "isotope": "17O", "quadrupole_coupling_size_MHz": 1.45, "highest_NQR_line_MHz": 0.388}, "O12": {"Vzz_1e21_V_per_m2": -1.23, "asymmetry": 0.27, "isotope": "17O", "quadrupole_coupling_size_MHz": 0.763, "highest_NQR_line_MHz": 0.226}}}, "ground_state": {"method": "r²SCAN", "program": "dft", "energy_above_hull_meV_per_atom": 1, "magnetic_order": "none"}, "notes_on_the_results": {"notes": ["Where the asymmetry is near 1, Vzz's sign and axis say little."]}, "run_times": {"this_property": ["r²SCAN single point with electric field gradients (32 atoms, 120 k-points): 34 s on 16 vCPUs (Intel Xeon)."]}}